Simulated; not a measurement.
{"property": "binding energies and charge levels of a defect pair", "host": "germanium", "formula": "Ge", "space_group": "Fd-3m", "defect": "Sn on a site of Ge next to an interstitial O", "symbol": "Sn_Ge–O_i", "method": "The defects' values and the gaps are calculated by DFT, and not measured. The main ones are the hybrid HSE06's, with r²SCAN's beside them where those were obtained. The program is the DFT code, a plane-wave PAW code, at 420 eV, with one mean-value k-point in each supercell. In every functional the cell is held at r²SCAN's lattice, and the host's sites and the distances between them are r²SCAN's. At each charge r²SCAN relaxed many starts in the small cell (sites, bonds made or broken, spins and random moves), and the best of those in the main cell. HSE06 then relaxed the best few at the charges that might be stable, with further starts where a carrier might settle on one atom. In the main cell the lowest states' energies add r²SCAN's change from that k-point to a 2×2×2 mesh. Charged cells have Kumagai and Oba's correction (Phys. Rev. B 89, 195205), by our own code, with the static permittivity. Band edges are the perfect crystal's in the same functional, a hybrid's from a coarse mesh plus r²SCAN's change to a fine one, and they aren't shifted to the measured gap. As a check of the size, r²SCAN's lowest structures were relaxed again in the large cell. There is no spin–orbit coupling, dispersion term or vibrational energy. Each run's spin is collinear and fixed. Open shells with no net spin were tried only on dangling bonds in a covalent crystal, or where some moments had turned over by themselves. Holes on separate anions were mostly tried only with parallel spins, so their net spin is undecided.", "known_error": "Against 60 measured levels of pairs, most of them in Si and none a deep one in an oxide, this method's HSE06 missed by 0.09 eV on average and by at most 0.42, so close levels or spins may be in the wrong order, and 14 of the 60 came out metastable or at or beyond a band's edge. Against 18 measured binding energies HSE06 missed by 0.21 eV on average and by at most 0.74, nearly always binding too strongly. Other functionals' values weren't checked against measurements. Levels in wide-gap oxides and nitrides are probably less sure, since they move with the share of exact exchange. The large cell moved about 95% of r²SCAN's levels and bindings by 0.09 eV or less, though it tends to move a layered host's further. Searching 61 defects again, with three times the random moves, found a lower state in HSE06 for 5 of them, by 0.2 to 0.5 eV, and at 7 of 183 stable charges.", "definitions": "The two parts are nearest neighbours of their kinds of site, and an interstitial lies beside its partner or on an atom beside it. A binding energy is the separate parts' energy less the pair's, so it's positive where they attract. At a fixed charge the parts share it in the cheapest way that their counted states allow, which may leave a hole (h⁺) or an electron (e⁻) to the crystal. At a given Fermi level each has its own stable charge, and electrons come and go at that level. A neutral defect is the lowest of its neutral state and its charged ones with their carriers given to the crystal, at the band's edge or self-trapped. Each charge has the lowest sites, shape and spin that were found for it, so a level may join states on unlike sites. Levels are thermodynamic. Stable charges, structures and unlabelled values are HSE06's. A level at or just beyond an edge is of a localised state, and may lie inside the real gap, above all where HSE06's is too narrow. Another functional's values are for the same charges, from its own valence band, and may lie outside its own gap. They're left out where no such state was obtained in it, or its lowest isn't counted. A state isn't counted if a carrier has over 30% of its weight spread on the far half of the atoms, so shallow, hydrogen-like levels are missing, and such a donor or acceptor shows as charged across the gap. Nor is one in which the host breaks down at an extreme charge, by joining its anions with more holes than the parts bring or by further atoms leaving their sites, though most that have a milder charge's shape do count, as do most pairs with v_O at +2. Such states weren't searched in full. A state's energy is its cell's less the perfect cell's, with its electrons exchanged at the valence band's top and no reservoir for its atoms. Its nearest atoms are in Å from its middle. An atom's moment is the spin in its share of the cell, which can be a neighbour's dangling bond's. A small v is a vacancy.", "notes_with_values_in_HSE06_unless_they_name_another_method": [], "band_gap_eV": {"HSE06": 0.75, "r2SCAN": 0.35}, "binding_energies": {"at_fixed_charge": [{"reaction": "Sn_Ge(0) + O_i(0) → Sn_Ge–O_i(0)", "binding_eV": {"HSE06": -0.07, "r2SCAN": -0.07, "r2SCAN_in_the_large_cell": -0.06}}], "by_fermi_level_in_HSE06": [{"fermi_level": "the valence band's top", "reaction": "Sn_Ge(0) + O_i(0) → Sn_Ge–O_i(0)", "binding_eV": {"HSE06": -0.07}}, {"fermi_level": "mid-gap", "reaction": "Sn_Ge(0) + O_i(0) → Sn_Ge–O_i(0)", "binding_eV": {"HSE06": -0.07}}, {"fermi_level": "the conduction band's bottom", "reaction": "Sn_Ge(0) + O_i(0) → Sn_Ge–O_i(0)", "binding_eV": {"HSE06": -0.07}}], "between_neutral_defects_in_HSE06": {"binding_eV": {"HSE06": -0.07}, "with_their_carriers_in_the_crystal": []}}, "stable_charges_in_HSE06": [0], "charge_transition_levels": [], "parts_alone": {"Sn_Ge": {"stable_charges_in_HSE06": [0], "charge_transition_levels": []}, "O_i": {"stable_charges_in_HSE06": [0], "charge_transition_levels": []}}, "states": [{"method": "HSE06, with r²SCAN's change to the finer mesh in its energy", "charge": 0, "stable_for_fermi_levels_eV": [0.0, 0.75], "net_spin_μB": 0, "structure": "One Sn lies on a 4-fold site of Ge, with 4 Ge at 2.57 to 2.59 Å. One O lies between the sites, with 2 Ge at 1.77 Å. Those two atoms are 3.73 Å apart. Of the host's other atoms, these have drawn apart: Ge–Ge from 2.46 to 3.31 Å.", "energy_eV": {"HSE06": -2297.939}, "of_which_Kumagai_Oba_correction_eV": 0, "nearest_atoms": ["Sn 0.66 -1.27 -1.19", "O -0.66 1.27 1.19", "Ge -1.18 0.01 0.07", "Ge 0.82 1.88 1.94", "Ge 2.12 -2.75 0.34", "Ge 2.13 0.26 -2.67", "Ge -0.88 -2.74 -2.67", "Ge -0.74 3.18 3.26", "Ge -2.38 1.57 -1.31", "Ge -2.36 -1.38 1.66", "Ge 2.11 3.06 0.25"], "next_state_found": {"method": "HSE06, with r²SCAN's change to the finer mesh in its energy", "higher_by_eV": {"HSE06": 0.07}, "net_spin_μB": 0, "structure": "One O lies between the sites, with 2 Ge at 1.76 to 1.77 Å. One Sn lies on a 4-fold site of Ge, with 4 Ge at 2.55 to 2.59 Å and 1 O at 2.98 Å. Those two atoms are 2.98 Å apart. Of the host's other atoms, these have drawn apart: Ge–Ge from 2.46 to 3.34 Å."}}], "search": {"charges_tried": [-2, -1, 0, 1, 2], "r2SCAN_relaxations_in_the_small_cell": 299, "r2SCAN_relaxations_in_the_main_cell": 18, "HSE06_relaxations": 3}, "host_crystal": {"lattice": "relaxed in r²SCAN", "primitive_cell_Å": ["0.0000 2.8377 -2.8377", "-2.8373 -2.8377 0.0000", "0.0000 2.8377 2.8377"], "atoms_Å": ["Ge -2.1280 0.7094 -2.1283", "Ge -0.7093 2.1283 2.1283"], "static_permittivity_in_r2SCAN_xx_yy_zz": [17.6, 17.6, 17.6], "supercells": {"small": {"atoms": 64, "nearest_image_Å": 11.3}, "main": {"atoms": 216, "nearest_image_Å": 17.0, "matrix": [[3, 6, 3], [3, 0, 3], [3, 0, -3]], "k_point": [0.23, -0.23, -0.25]}, "large": {"atoms": 440, "nearest_image_Å": 23.7}}}, "run_times": ["search of many r²SCAN relaxations, four at a time, in the small cell, 9 runs (64 to 65 atoms): 1,133 to 2,685 s each on 16 vCPUs (AMD EPYC).", "r²SCAN relaxation, in the main cell: 79 s on 32 vCPUs (AMD EPYC).", "r²SCAN relaxation, in the main cell, 18 runs: 7 to 19 s each on one H100.", "HSE06 band edges, in the primitive cell (2 atoms): 10 s on 32 vCPUs (AMD EPYC).", "r²SCAN band edges, in the primitive cell, 2 runs (2 atoms): 6 to 20 s each on 32 vCPUs (AMD EPYC).", "HSE06 relaxation, in the main cell, 4 runs: 16 to 21 s each on one H100.", "r²SCAN single point, in the main cell on 2×2×2 k-points: 239 s on 32 vCPUs (AMD EPYC).", "r²SCAN single point, in the main cell on 2×2×2 k-points, 11 runs: 11 to 21 s each on one H100.", "r²SCAN single point, in the main cell, 2 runs: 5 s each on one H100.", "r²SCAN relaxation, in the large cell, 2 runs: 14 to 20 s each on one H100."]}